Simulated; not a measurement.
{"formula": "La2O2Te", "space_group": "I4/mmm", "property": "relaxed structure and ground state", "method": {"name": "vdW-DF2", "program": "VASP 6.6.1", "in_general": "The crystal is relaxed with density functional theory in VASP, a plane-wave PAW code, using vdW-DF2, a nonlocal van der Waals functional, with spin. DFT starts from a learned potential's guess (PET-MAD or PET-OMat) where that lies near the starting structure, and from the starting structure too where the guess goes far. A few collinear magnetic orders are tried wherever a moment survives, and the relaxation keeps the starting symmetry unless such an order lowers it. All this is at 0 K, for perfectly ordered crystals, without zero-point energy, spin–orbit coupling or a Hubbard U. VASP gives the energies, forces and stresses, and our own optimiser moves the atoms and the cell, with the stress corrected for the finite cutoff.", "caveats": ["Spin–orbit coupling, which is left out, may narrow this gap. In our tests on 257 tellurides, pooled over methods from PBE and r²SCAN to hybrids and G₀W₀, it took 0.2 eV off the gap in the median, and up to 0.6."]}, "values": {"volume_Å3_per_atom": 24.19, "density_g_per_cm3": 6.0, "formation_energy_eV_per_atom": -3.254, "band_gap_eV": 2.0, "least_direct_gap_eV": 2.1, "magnetic_order": "none"}, "structure": {"cell": {"a": 4.23, "c": 13.523}, "sites": [["La", "4e", 0, 0, 0.34], ["O", "4d", 0, 0.5, 0.25], ["Te", "2a", 0, 0, 0]], "relaxed_in": "vdW-DF2", "starting_structure": "a measured one from the Crystallography Open Database", "before_relaxation": {"space_group": "I4/mmm", "cell": {"a": 4.123, "c": 13.096}, "sites": [["La", "4e", 0, 0, 0.3417], ["O", "4d", 0, 0.5, 0.25], ["Te", "2a", 0, 0, 0]]}}, "measured": ["Measured at an unlisted temperature: a = 4.123 Å and c = 13.096 Å (Weber and Schleid, Zeitschrift für anorganische und allgemeine Chemie 625, 1833, 1999; COD 1522145). The relaxed volume is 8.7% larger. In the measured cell, the relaxed fractional coordinates put every atom within 0.03 Å of its measured place."], "notes_on_the_results": {"notes": ["Relaxed La₂O₂Te: space group I4/mmm, 5 atoms in the primitive cell, 24.19 Å³ per atom, 6.00 g/cm³", "Neighbours: La has 4 O at 2.44 Å and 4 Te at 3.69 Å [LaO₄Te₄ square antiprism]. O has 4 La at 2.44 Å. Te has 8 La at 3.69 Å. The shortest La–La distance is 3.86 Å.", "Formation energy: −3.254 eV per atom, from double hcp La (space group P6_3/mmc), O₂ molecules and trigonal Te (space group P3_121).", "Magnetism: no moments survive from a start with parallel spins.", "Band gap (vdW-DF2): 2.00 eV, indirect, from a point near k = (0.35, 0, 0) to the zone-boundary point k = (0, 0, 1). The least direct gap is 2.10 eV, at Γ. Spin–orbit coupling, which is left out, may narrow this gap. In our tests on 257 tellurides, pooled over methods from PBE and r²SCAN to hybrids and G₀W₀, it took 0.2 eV off the gap in the median, and up to 0.6. Here k is in the reciprocal axes of the conventional cell."]}, "run_times": {"this_calculation": ["VASP, vdW-DF2 single point, 2 runs (5 atoms): 26 s (36 k-points, spin-polarised, light settings) and 26 s (147 k-points) on 16 vCPUs (Intel Xeon).", "The learned potential PET-OMat, finite-difference Hessian to precondition DFT's relaxation (5 atoms): 16 s on 4 vCPUs (Intel Xeon).", "VASP, vdW-DF2 relaxation (5 atoms, 36 k-points, 3 steps): 51 s on 16 vCPUs (Intel Xeon).", "VASP, vdW-DF2 single point with band energies (5 atoms, 72 k-points, bands at 122 k-points): 1.8 min on 16 vCPUs (Intel Xeon).", "Together these used 57 vCPU-minutes."]}}